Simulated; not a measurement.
{"formula": "MgHgO2", "space_group": "C2/c", "property": "quasiparticle band gap", "method": {"name": "G₀W₀ from r²SCAN, without phonons or spin–orbit coupling, but for the values that name the coupling", "program": "dft", "known_error": "In our tests on 25 oxides such as SnO₂, CaO and LaAlO₃, G₀W₀ from r²SCAN missed 12 measured band gaps by 0.4 eV on average, either way, and lay 0.3 above 13 edges of absorption."}, "notes": ["For the gap with spin–orbit coupling, each band edge is moved as the coupling moves it in r²SCAN.", "Excitons absorb light below this gap: by some tens of meV in a covalent semiconductor, by up to several tenths of an eV in an oxide, and by 1 to 4 eV where molecular ions or separate groups, such as NO₂⁻ or VO₄³⁻, hold them.", "The DFT code gives the quasiparticle levels, and our own scripts extrapolate them in plane waves and k-points and interpolate them onto a denser mesh of k-points.", "Coordinates of k are in the reciprocal axes of the conventional cell."], "structure": {"cell": {"a": 12.471, "b": 3.141, "c": 5.713, "beta": 111.36}, "sites": [["Mg", "4c", 0.25, 0.25, 0], ["Hg", "4a", 0, 0, 0], ["O", "8f", 0.1598, 0.2361, 0.5985]], "relaxed_in": "r²SCAN", "starting_structure": "a calculated one from the Alexandria database"}, "values": {"band_gap_eV": 3.8, "gap_type": "indirect", "valence_top_at": null, "conduction_bottom_at": "Γ", "least_direct_gap_eV": 4.06, "least_direct_gap_at": "zone-boundary point k = (1, 0, 0)", "numerical_error_eV": 0.06, "quasiparticle_weight_at_valence_top": null, "quasiparticle_weight_at_conduction_bottom": 0.8, "gap_between_the_same_states_in_r²SCAN_eV": null, "gap_between_the_same_states_with_bare_exchange_eV": null, "band_gap_with_spin_orbit_eV": 3.79, "valence_top_with_spin_orbit_at": null, "least_direct_gap_with_spin_orbit_eV": 3.95}, "ground_state": {"method": "r²SCAN", "program": "dft", "energy_above_hull_meV_per_atom": 48, "band_gap_eV": 2.42, "band_gap_with_spin_orbit_eV": 2.43, "magnetic_order": "none"}, "notes_on_the_results": {"notes": ["On 384 k-points, with the screening and the empty bands cut off at 100 eV, G₀W₀'s gap is an unconverged 3.66 eV. Extrapolating the mesh, from 48 and 384 points, changes that by 0.00 eV. Extrapolating the basis, by runs with harder PAW files and cutoffs of up to 260 eV on a coarser mesh, and by a remainder that is fitted to higher cutoffs in small cells, changes it by +0.14 eV. The numerical error is about ±0.06 eV, mostly from the basis.", "Two valleys are about equally high at the valence top, so its place, its weight Z and the gaps between the same states aren't given.", "Spin–orbit coupling changes r²SCAN's gap by under 0.02 eV.", "The remaining notes are on the crystal's structure and ground state.", "The crystal lies 48 meV per atom above another structure of this formula, one built by analogy with a form of CaHgO₂, in space group R-3m."]}, "run_times": {"this_property": ["G₀W₀@r²SCAN quasiparticle energies with their ground state, 5 runs (8 atoms): from 7 s (6 k-points, 279 bands, 100 eV screening cutoff) to 31 s (6 k-points, 1,034 bands, 260 eV screening cutoff) on 4 vCPUs (AMD EPYC), summing to 90 s.", "r²SCAN single point with band energies (8 atoms, 80 k-points, bands at 31 k-points): 7 s on 4 vCPUs (AMD EPYC).", "G₀W₀@r²SCAN quasiparticle energies with their ground state (8 atoms, 384 k-points, 279 bands, 100 eV screening cutoff): 3.9 min on 16 vCPUs (Intel Xeon).", "r²SCAN single point with band energies (8 atoms, 80 k-points, bands at 88 k-points): 12 s on 4 vCPUs (Intel Xeon).", "r²SCAN+SOC single point with band energies (8 atoms, 80 k-points, with a search for the band edges over many further k-points): 10 s on 16 vCPUs (AMD EPYC).", "Together these used 72 vCPU-minutes."]}}